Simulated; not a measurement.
{"formula": "La6AuTe2", "space_group": "P-62m", "property": "plasma frequency and Fermi velocity", "method": {"name": "r²SCAN+rVV10", "program": "The DFT code and BoltzTraP2 26.3.1", "known_error": "In our tests on 28 metals, its plasma frequencies missed the measured ones by 13% in the median and were mostly too high, most of all in the magnets Fe and FeSn, at 1.7 and 2.6 times the measured."}, "notes": ["BoltzTraP2 interpolated the bands from 335 irreducible k-points. The sums over the Fermi surface are at 300 K, without spin–orbit coupling, averaged over magnetic domains. The plasma frequency is Drude's, unscreened. All electrons are taken to have one mean free path λ, which isn't calculated. Correlations that make electrons heavier are left out.", "These are the figures of the magnetic order that is given, and can change much with that order."], "caution": "The crystal's structure or ground state is in some doubt; see the notes after the results.", "structure": {"cell": {"a": 8.89, "c": 4.147}, "sites": [["La", "3f", 0.4204, 0, 0], ["La", "3g", 0.7473, 0, 0.5], ["Au", "1a", 0, 0, 0], ["Te", "2d", "1/3", "2/3", 0.5]], "relaxed_in": "r²SCAN+rVV10", "starting_structure": "a calculated one from the Alexandria database"}, "values": {"plasma_frequency_eV": 2.09, "rms_fermi_velocity_1e5_m_per_s": 2.56, "resistivity_times_mean_free_path_1e-16_ohm_m2": 31.7, "lowest_plasma_frequency_eV": 1.66, "highest_plasma_frequency_eV": 2.76, "resistivity_times_mean_free_path_along_best_axis_1e-16_ohm_m2": 19.2, "resistivity_times_mean_free_path_along_worst_axis_1e-16_ohm_m2": 46.9, "spin_polarisation_of_current_percent": 40}, "ground_state": {"method": "r²SCAN+rVV10", "program": "dft", "energy_above_hull_meV_per_atom": 19, "magnetic_order": "ferromagnetic", "kind_of_order_is_decided_in_this_method": false}, "notes_on_the_results": {"notes": ["The plasma frequency is 1.66 eV in the ab plane and 2.76 along c, with a root mean square of 2.09.", "The resistivity times λ is 46.9 × 10⁻¹⁶ Ω m² in the ab plane and 19.2 along c, with a harmonic mean of 31.7.", "The mean plasma frequency is 1.75 eV for the majority spin and 1.15 eV for the minority spin, which add in squares. In these sums the two spins have 0.43 and 0.38 states per eV and atom, with root-mean-square velocities of 2.95 and 2.04 × 10⁵ m/s. With one relaxation time, the current's spin polarisation is 40%, in favour of the majority spin.", "The remaining notes are on the crystal's structure and ground state.", "The magnetic order is undecided, since the lowest states are too close to rank with confidence. DFT often gives a metal weak moments that the real one lacks, so this one's may not be real.", "In its magnetic order, a distortion shifts atoms by up to 0.01 Å, which is averaged out in the structure that is given."]}, "run_times": {"this_property": ["r²SCAN+rVV10 single point with band energies, 5 runs (9 atoms, 432 k-points, spin-polarised): from 1.7 min (bands at 56 k-points) to 2.8 min (bands at 320 k-points) on 16 vCPUs (AMD EPYC), summing to 11 min.", "BoltzTraP2, band interpolation and Boltzmann transport, 3 runs (9 atoms, 13 bands): from 4 s (56 irreducible k-points) to 7 s (335 irreducible k-points) on 4 vCPUs (AMD EPYC), summing to 15 s.", "Together these used 3.0 vCPU-hours."]}}